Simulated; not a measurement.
{"formula": "InGaCr2O6", "space_group": "R3", "property": "band gap and magnetic moments under pressure", "method": {"name": "r²SCAN+U (U = 1 eV on Cr), from cells of slightly less and more volume with the shape and atoms relaxed, at 0 K", "program": "dft", "known_error": "In our tests of r²SCAN on nine mostly stiff crystals without moments, the gap's dE/d ln V was on average 1.0 eV from the measured one and its dE/dP 7 meV per GPa, though a soft crystal's error per GPa can be many times that, and those tests say nothing of a magnet's slopes."}, "notes": ["The remaining notes are on the crystal's structure and ground state.", "In our tests on oxides, the gap in r²SCAN with a U missed measured ones by 0.5 eV on average, and was about as often too wide as too narrow.", "r²SCAN+U can choose the wrong magnetic order, or give one to a crystal that really has none."], "values": {"gap_slope_with_pressure_meV_per_GPa": 12.1, "gap_slope_with_log_volume_eV": -2.6, "least_direct_gap_slope_with_log_volume_eV": -2.6, "log_moment_slope_with_log_volume": 0.18, "hydrostatic_bulk_modulus_GPa": 215}, "structure": {"cell": {"a": 5.128, "c": 13.698}, "sites": [["In", "3a", 0, 0, 0], ["Ga", "3a", 0, 0, 0.4921], ["Cr", "3a", 0, 0, 0.2863], ["Cr", "3a", 0, 0, 0.7895], ["O", "9b", 0.0066, 0.3151, 0.8813], ["O", "9b", 0.0314, 0.7266, 0.3865]], "relaxed_in": "r²SCAN+U (U = 1 eV on Cr)", "starting_structure": "a calculated one from the Alexandria database"}, "ground_state": {"method": "r²SCAN+U", "program": "dft", "energy_above_hull_meV_per_atom": 45, "band_gap_eV": 2.73, "magnetic_order": "ferromagnetic"}, "notes_on_the_results": {"notes": ["With 2% less and more volume (steps of 0.02 in ln V), and the shape and atoms relaxed, in the same magnetic order, the pressure changes by +4.48 and −4.12 GPa, which is a bulk modulus of 215 GPa. Each 1% of volume changes a by 0.28% and c by 0.44%.", "The r²SCAN+U gap changes by +52 meV when squeezed and by −52 meV when stretched, so dE/d ln V is −2.60 eV and dE/dP is 12.1 meV per GPa.", "The gap stays direct, so the least direct gap has nearly the same slope.", "The integral of the spin density's size, which is 0.63 μB per atom, changes by −0.35% when squeezed and by +0.38% when stretched, so d ln m/d ln V is 0.18. The net moment doesn't change."]}, "run_times": {"this_property": ["r²SCAN+U relaxation in a fixed cell, 5 runs (10 atoms, 432 k-points, spin-polarised): from 13 s (1 step) to 25 s (5 steps) on 16 vCPUs (AMD EPYC), summing to 97 s.", "r²SCAN+U single point with band energies, 3 runs (10 atoms, 432 k-points, bands at 40 k-points, spin-polarised): 10 to 12 s each on 16 vCPUs (AMD EPYC), summing to 33 s.", "Together these used 35 vCPU-minutes."]}}